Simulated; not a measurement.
{"formula": "K8O4Br", "space_group": "C2/m", "property": "band gap", "method": {"name": "HSE06, without phonons or spin–orbit coupling", "program": "dft", "known_error": "In our tests HSE06 and r²SCAN disagreed on which magnets are half-metals, as on Co₂MnSi and Co₂FeSi, and we have no test of one spin's gap against measurement."}, "notes": ["HSE06 exaggerates a metal's splitting of the spins, and can make a half-metal of one that really has no such gap, or no moments.", "The calculation keeps the crystal's symmetry, so it could miss a gap that needs orbitals or charges to order, or atoms to pair.", "The remaining notes are on the crystal's structure and ground state.", "Without a U, r²SCAN+rVV10 can turn an insulating oxide or halide with moments into a metal.", "r²SCAN+rVV10 can give a metal moments that are too large, or that the real one lacks, and can choose the wrong order."], "caution": "The crystal's structure or ground state is in some doubt; see the notes after the results.", "structure": {"cell": {"a": 13.73, "b": 7.935, "c": 10.036, "beta": 130.73}, "sites": [["K", "4i", 0.0224, 0, 0.8551], ["K", "4i", 0.4982, 0, 0.8244], ["K", "8j", 0.2496, 0.2321, 0.8305], ["O", "4g", 0, 0.2558, 0], ["O", "4i", 0.2698, 0, 0.0405], ["Br", "2c", 0, 0, 0.5]], "relaxed_in": "r²SCAN+rVV10", "starting_structure": "a calculated one from the Alexandria database"}, "values": {"band_gap_eV": 0.0, "gap_of_one_spin_eV": 1.81, "sizes_of_the_largest_moments_within_atomic_spheres_μB": {"O": 0.46}}, "ground_state": {"method": "r²SCAN+rVV10", "program": "dft", "energy_above_hull_meV_per_atom": 110, "band_gap_eV": 0.0, "magnetic_order": "ferromagnetic", "kind_of_order_is_decided_in_this_method": false}, "notes_on_the_results": {"notes": ["The bands touch, cross or nearly do, so any gap is under 0.05 eV.", "The band edges aren't followed once the gap has closed, so how far the bands overlap or have crossed is unknown.", "It is a half-metal in HSE06: the majority spin has a gap of 1.81 eV, with the Fermi level about 0.4 eV above the gap's lower edge.", "In r²SCAN+rVV10 it is a half-metal too.", "The remaining notes are on the crystal's structure and ground state.", "The magnetic order is undecided, since the lowest states are too close to rank with confidence.", "The ground state's Fermi level lies less than 0.1 eV below a gap of about 0.9 eV, with 1 hole between them for every 13 atoms."]}, "run_times": {"this_property": ["HSE06 single point with band energies (13 atoms, 45 k-points, bands at 9 k-points, spin-polarised): 80 s on 32 vCPUs (Intel Xeon)."]}}